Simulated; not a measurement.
{"formula": "BaCu2Te2", "space_group": "Pnma", "property": "surface energy and band edges", "of": {"face": "(1 0 0)", "termination": "Ba, with Te at 0.82 Å beneath it as cut"}, "method": {"name": "r²SCAN+rVV10 on a slab, with HSE06 for the band edges that are marked so", "program": "dft", "known_error": "In our tests on ten faces, ionisation energies were on average 0.4 eV off in HSE06 and 0.8 in r²SCAN, and up to 1.1 and 1.7 too low (MgO), and seven faces' affinities 0.3 and 0.4 eV off on average, and up to 0.9 and 1.2; the surface energy is untested."}, "notes": ["The band edges are the crystal's own, and leave out the face's states in the gap.", "The cut parts a slightly buckled plane of atoms, and a face that ends in the whole plane can have very different values.", "The cut breaks 11.9 Ba–Te (3.39 to 3.59 Å) and 4.0 Cu–Te (2.66 Å) bonds per nm², for the two new faces together.", "The slab is bare and stoichiometric. A learned potential (PET-OMat) chose its cut and starting positions, from which r²SCAN+rVV10 relaxed it, with its middle held. A reconstruction may have been missed.", "The remaining notes are on the crystal's structure and ground state.", "r²SCAN+rVV10 puts Cu's and Ag's filled d levels too high, so such a compound's gap is typically 0.6 to 1.1 eV too narrow, and can close.", "With spin–orbit coupling a gap in r²SCAN+rVV10 is usually too narrow, so it needn't be nearer the real one than the gap without."], "caution": "Some of these results are doubtful; see the notes after them.", "structure": {"cell": {"a": 10.025, "b": 4.42, "c": 11.434}, "sites": [["Ba", "4c", 0.242, 0.25, 0.1772], ["Cu", "4c", 0.0542, 0.25, 0.887], ["Cu", "4c", 0.0749, 0.25, 0.4558], ["Te", "4c", 0.3401, 0.25, 0.4613], ["Te", "4c", 0.4765, 0.25, 0.8307]], "relaxed_in": "r²SCAN+rVV10", "starting_structure": "a calculated one from the Materials Project", "slab": {"atoms": 60, "thickness_A": 30.1, "surface_cell": {"a": 4.42, "b": 11.43, "gamma": 90.0}}}, "values": {"surface_energy_J_per_m2": 0.67, "ionisation_energy_eV": 3.53, "electron_affinity_eV": 2.79, "ionisation_energy_hse06_eV": 3.84, "electron_affinity_hse06_eV": 2.61, "gap_at_face_eV": 0.48, "filled_surface_states_above_valence_top_eV": 0.26, "tensile_surface_stress_averaged_over_directions_N_per_m": 0.2, "outer_atoms_move_out_from_slab_middle_A": {"Ba": -0.63}}, "ground_state": {"method": "r²SCAN+rVV10", "program": "dft", "energy_above_hull_meV_per_atom": 16, "magnetic_order": "none"}, "notes_on_the_results": {"notes": ["Those differ slightly, which adds to the error of any difference between the runs, and can by itself fail a check.", "Relaxing moves Cu atoms by up to 1.3 Å, so the values are of a face that has rearranged, and may no longer end as it was cut.", "The surface stress isn't converged with thickness: a thinner slab gives -0.5 N/m.", "The values leave out spin–orbit coupling, which takes the crystal's gap from 0.74 to 0.63 eV, and can move both band edges.", "The remaining notes are on the crystal's structure and ground state.", "Learned potentials relaxed some other structures of this formula and put them higher, and DFT didn't calculate them, so one may still be lower.", "The ground state's band edges weren't searched for again with spin–orbit coupling, so its gap with that may be too wide."]}, "run_times": {"this_property": ["The learned potential PET-OMat, first guess at the structure, which DFT may not use (20 atoms): 14 s on 4 vCPUs (AMD EPYC).", "The learned potential PET-OMat, screening and relaxations of candidate slabs, 3 runs (at most 128 atoms): from 37 s (1 face) to 9.8 min (13 faces) on 16 vCPUs (AMD EPYC), summing to 12 min.", "r²SCAN+rVV10 single point, 12 runs: from 11 s (20 atoms, 63 k-points) to 8.0 min (120 atoms, 25 k-points, cell with vacuum) on 16 vCPUs (AMD EPYC), summing to 20 min.", "r²SCAN+rVV10 single point, 5 runs (20 atoms): from 19 s (99 k-points) to 90 s (500 k-points) on 4 vCPUs (AMD EPYC), summing to 3.4 min.", "r²SCAN+rVV10 relaxation in a fixed cell, 8 runs (cell with vacuum): from 20 s (20 atoms, 15 k-points, 5 steps) to 3.1 min (120 atoms, 4 k-points, 5 steps) on 16 vCPUs (AMD EPYC), summing to 10 min.", "r²SCAN+rVV10 single point with band energies, 5 runs: from 11 s (20 atoms, 63 k-points, bands at 1 k-point) to 6.9 min (120 atoms, 9 k-points, bands at 12 k-points, cell with vacuum) on 16 vCPUs (AMD EPYC), summing to 12 min.", "r²SCAN+rVV10 single point with band energies (20 atoms, 32 k-points, bands at 1 k-point): 30 s on 4 vCPUs (AMD EPYC).", "HSE06 single point with band energies (20 atoms, 32 k-points, bands at 1 k-point): 32 s on 32 vCPUs (AMD EPYC).", "HSE06 single point (20 atoms, 32 k-points): 93 s on 32 vCPUs (AMD EPYC).", "HSE06 single point, 3 runs (8 k-points, cell with vacuum): from 58 s (20 atoms) to 3.6 min (40 atoms) on 16 vCPUs (AMD EPYC), summing to 5.6 min.", "Together these used 17 vCPU-hours.", "These runs were for 5 cuts of its faces together."]}}